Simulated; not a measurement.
{"formula": "Pu(TeO3)2", "space_group": "P2_1/c", "property": "electric field gradients and quadrupole couplings", "method": {"name": "r²SCAN+U (U = 1 eV on Pu)", "program": "dft", "known_error": "In our tests on 74 crystals, none a known magnet or with a U, 83 quadrupole couplings lay typically 10% from the measured ones, but small ones can be far off, and in four salts with nearly degenerate d orbitals Fe's Mössbauer splittings were mostly 1.6 to 3 times too large."}, "notes": ["The gradients are for atoms at rest. Vzz is the tensor's principal value of largest size. A coupling is the size of eQVzz/h, for the isotope's tabulated quadrupole moment Q (Stone, IAEA, INDC(NDS)-0833, 2021). A site's number counts its element's sites in the structure's order.", "Spin–orbit coupling is left out, which can move the gradients at and beside Pu and Te. In our tests it moved some heavy elements' by next to nothing, and Bi's in Bi₂Se₃ by over half.", "The gradients are those of the magnetic state, whose order, uneven filling of the orbitals or slight distortion can give a site a gradient or an asymmetry that the structure's symmetry forbids. Where it makes a site's atoms differ, the largest is given. An NQR line leaves out the hyperfine field of that order, which would split it.", "The remaining notes are on the crystal's structure and ground state.", "r²SCAN+U can choose the wrong magnetic order, or give one to a crystal that really has none."], "caution": "The crystal's structure or ground state is in some doubt; see the notes after the results.", "structure": {"cell": {"a": 7.01, "b": 11.145, "c": 8.51, "beta": 123.99}, "sites": [["Pu", "4e", 0.2456, 0.0913, 0.0007], ["Te", "4e", 0.2246, 0.0784, 0.4585], ["Te", "4e", 0.3002, 0.7228, 0.5723], ["O", "4e", 0.0399, 0.0152, 0.7084], ["O", "4e", 0.0614, 0.2236, 0.4004], ["O", "4e", 0.1208, 0.5915, 0.561], ["O", "4e", 0.3413, 0.1088, 0.309], ["O", "4e", 0.4908, 0.5969, 0.5807], ["O", "4e", 0.4741, 0.7524, 0.3343]], "relaxed_in": "r²SCAN+U (U = 1 eV on Pu)", "starting_structure": "a measured one from the Crystallography Open Database"}, "values": {"sites": {"Pu": {"Vzz_1e21_V_per_m2": null}, "Te1": {"Vzz_1e21_V_per_m2": -46.5, "asymmetry": 0.13}, "Te2": {"Vzz_1e21_V_per_m2": -49.9, "asymmetry": 0.35}, "O1": {"Vzz_1e21_V_per_m2": 9.49, "asymmetry": 0.13, "Vzz_axis": "towards a neighbouring Te", "isotope": "17O", "quadrupole_coupling_size_MHz": 5.88, "highest_NQR_line_MHz": 1.76}, "O2": {"Vzz_1e21_V_per_m2": 9.72, "asymmetry": 0.1, "Vzz_axis": "towards a neighbouring Te", "isotope": "17O", "quadrupole_coupling_size_MHz": 6.02, "highest_NQR_line_MHz": 1.8}, "O3": {"Vzz_1e21_V_per_m2": 9.6, "asymmetry": 0.25, "Vzz_axis": "towards a neighbouring Te", "isotope": "17O", "quadrupole_coupling_size_MHz": 5.94, "highest_NQR_line_MHz": 1.76}, "O4": {"Vzz_1e21_V_per_m2": 10.5, "asymmetry": 0.14, "Vzz_axis": "towards a neighbouring Te", "isotope": "17O", "quadrupole_coupling_size_MHz": 6.48, "highest_NQR_line_MHz": 1.94}, "O5": {"Vzz_1e21_V_per_m2": 9.64, "asymmetry": 0.25, "Vzz_axis": "towards a neighbouring Te", "isotope": "17O", "quadrupole_coupling_size_MHz": 5.97, "highest_NQR_line_MHz": 1.77}, "O6": {"Vzz_1e21_V_per_m2": 10.4, "asymmetry": 0.13, "Vzz_axis": "towards a neighbouring Te", "isotope": "17O", "quadrupole_coupling_size_MHz": 6.42, "highest_NQR_line_MHz": 1.92}}}, "ground_state": {"method": "r²SCAN+U", "program": "dft", "energy_above_hull_meV_per_atom": 2, "magnetic_order": "ferromagnetic", "kind_of_order_is_decided_in_this_method": false}, "notes_on_the_results": {"notes": ["In 10²¹ V/m², Vzz comes out as +37.3 (asymmetry 0.25) at Pu. That isn't given as a value, since the f shell may be partly filled, and this calculation can't be relied on for which of its orbitals are filled.", "By Löwdin's projections, O2's p orbital along the axis of Vzz holds 1.47 electrons, and the two across it 1.76 each on average; O4's p orbital along the axis of Vzz holds 1.47 electrons, and the two across it 1.77 each on average; O6's p orbital along the axis of Vzz holds 1.47 electrons, and the two across it 1.77 each on average. These counts move charge from anions to cations, so they compare only between sites with like neighbours, and to about 0.03 electron. In our tests such counts followed large changes of a gradient, but not always those of about 10%.", "The remaining notes are on the crystal's structure and ground state.", "The ground state's moments on plutonium are the spins alone, without the orbital moments that spin–orbit coupling brings. The real moments on plutonium, and their order, may be quite different, or they may vanish.", "The magnetic order is undecided, since the lowest states are too close to rank with confidence.", "The gap depends on the order: in r²SCAN+U and on the same k-points, another state, with opposed spins and no net moment, has a gap that is 0.15 eV wider.", "The electrons with a U may settle in several states, and this is the lowest that a search found in this cell.", "The ground state's band edges weren't searched for again with spin–orbit coupling, so its gap with that may be too wide."]}, "run_times": {"this_property": ["r²SCAN+U single point with electric field gradients (36 atoms, 108 k-points, spin-polarised): 2.5 min on 16 vCPUs (AMD EPYC).", "r²SCAN+U single point (36 atoms, 108 k-points, spin-polarised): 3.0 min on 16 vCPUs (AMD EPYC).", "Together these used 88 vCPU-minutes."]}}